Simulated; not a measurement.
{"formula": "RbKPdCl4", "space_group": "Pmmm", "property": "relaxed structure and formation energy", "method": {"name": "r²SCAN+rVV10", "program": "dft"}, "notes": ["A learned potential took the relaxation's first steps, and DFT finished it. No distortion of lower symmetry was looked for, except any that an order of spins or orbitals brings, so the crystal may be unstable against one.", "The hull is built from a list of measured and predicted phases of these elements, in the same method. Most of those were relaxed by a learned potential and then loosely by DFT, which in a few left the potential's cell as it was.", "In our tests the cohesive energies of 22 transition metals missed by 0.4 eV per atom on average, and a compound carries its elements' errors in proportion.", "The formation energy is relative to bcc Rb, bcc K, fcc Pd (ferromagnetic in r²SCAN+rVV10, unlike the real metal; the moments lower that metal by about 10 meV per Pd atom) and Cl₂ molecules.", "Our list of phases has no other structure of this formula, so none was compared.", "In our tests on compounds of Rh, Ir, Pd, Pt or Au with oxygen or a halogen, the gap in r²SCAN+rVV10 was typically 30 to 50% narrower than HSE06's, which may itself be too wide."], "structure": {"cell": {"a": 4.117, "b": 6.984, "c": 7.229}, "sites": [["Rb", "1a", 0, 0, 0], ["K", "1g", 0, 0.5, 0.5], ["Pd", "1d", 0.5, 0, 0.5], ["Cl", "4v", 0.5, 0.2363, 0.275]], "relaxed_in": "r²SCAN+rVV10", "before_relaxation": {"source": "a calculated one from the Open Quantum Materials Database", "space_group": "Pmmm", "cell": {"a": 4.203, "b": 7.077, "c": 7.256}, "sites": [["Rb", "1a", 0, 0, 0], ["K", "1g", 0, 0.5, 0.5], ["Pd", "1d", 0.5, 0, 0.5], ["Cl", "4v", 0.5, 0.2351, 0.274]]}}, "values": {"formation_energy_eV_per_atom": -1.662, "energy_above_hull_meV_per_atom": 1, "cohesive_energy_eV_per_atom": 3.3, "band_gap_eV": 1.74, "gap_is_direct": false, "least_direct_gap_eV": 1.79, "density_g_per_cm3": 2.98, "volume_Å3_per_atom": 29.69, "magnetic_order": "none", "dimensions_of_bonding": 3, "is_polar": false, "nearest_neighbours_Å": {"Pd–Cl": 2.32, "K–Cl": 3.2, "Rb–Cl": 3.3}, "neighbours": {"Rb": "8 Cl at 3.30 Å [RbCl₈ cube]", "K": "8 Cl at 3.20 Å [KCl₈ cube]", "Pd": "4 Cl at 2.32 Å [PdCl₄ square]", "Cl": "1 Pd at 2.32 Å, 2 K at 3.20 Å and 2 Rb at 3.30 Å"}, "lowest_mixture_of_other_formulas": [{"formula": "K2PdCl4", "space_group": "P4/mmm", "share_of_atoms": 0.5, "formation_energy_eV_per_atom": -1.659, "structure_is_from": "the Materials Project"}, {"formula": "Rb2PdCl4", "space_group": "P4/mmm", "share_of_atoms": 0.5, "formation_energy_eV_per_atom": -1.667, "structure_is_from": "the Materials Project"}], "energy_above_that_mixture_meV_per_atom": 1}, "notes_on_the_results": {"notes": ["The relaxed crystal is itself among the listed phases, one from OQMD.", "No moments survive from a start with parallel spins.", "The band gap is indirect, from the zone-boundary point k = (0.5, 0.5, 0.5) to the zone-boundary point k = (0, 0.5, 0.5). The least direct gap lies at the zone-boundary point k = (0, 0.5, 0.5). Here k is in the reciprocal axes of the conventional cell."], "on_the_method": {"known_error": "On compounds with a large volume per atom in our tests, it missed measured formation enthalpies by 0.06 eV per atom and volumes by 1.7% on average. Its competing phases and elements may have used any of our builds. Put on one zero, their energies agreed within 0.13 meV per atom in nine of ten, but about one magnetic run in fifty ended in another state."}}, "run_times": {"relaxation_and_ground_state": ["The learned potential PET-MAD, first guess at the structure, which DFT may not use (7 atoms): 17 s on 4 vCPUs (AMD EPYC).", "r²SCAN+rVV10 single point, 2 runs (7 atoms): 15 s (48 k-points, spin-polarised) and 24 s (180 k-points) on 4 vCPUs (Intel Xeon).", "r²SCAN+rVV10 relaxation (7 atoms, 48 k-points, 4 steps): 18 s on 4 vCPUs (Intel Xeon).", "r²SCAN+rVV10 single point with band energies, 2 runs (7 atoms, 54 k-points): 12 s (bands at 18 k-points) and 15 s (bands at 69 k-points) on 4 vCPUs (Intel Xeon).", "Together these used 6.7 vCPU-minutes."]}}